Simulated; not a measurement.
{"formula": "HfZrON2", "space_group": "I4mm", "property": "band gap under pressure", "method": {"name": "r²SCAN, from cells of slightly less and more volume with the shape and atoms relaxed, at 0 K", "program": "dft", "known_error": "In our tests of r²SCAN on nine mostly stiff crystals without moments, the gap's dE/d ln V was on average 1.0 eV from the measured one and its dE/dP 7 meV per GPa, though a soft crystal's error per GPa can be many times that."}, "notes": ["The slopes leave out spin–orbit coupling, which can change them.", "The remaining notes are on the crystal's structure and ground state.", "The gap in r²SCAN is typically 20 to 30% too narrow, by our tests."], "values": {"gap_slope_with_pressure_meV_per_GPa": 7.7, "gap_slope_with_log_volume_eV": -1.24, "least_direct_gap_slope_with_log_volume_eV": -1.44, "hydrostatic_bulk_modulus_GPa": 161}, "structure": {"cell": {"a": 4.001, "c": 10.955}, "sites": [["Hf", "2a", 0, 0, 0], ["Zr", "2a", 0, 0, 0.3565], ["O", "2a", 0, 0, 0.1773], ["N", "4b", 0, 0.5, 0.4302]], "relaxed_in": "r²SCAN", "starting_structure": "a calculated one from the Open Quantum Materials Database"}, "ground_state": {"method": "r²SCAN", "program": "dft", "energy_above_hull_meV_per_atom": 50, "band_gap_eV": 2.17, "band_gap_with_spin_orbit_eV": 2.18, "magnetic_order": "none"}, "notes_on_the_results": {"notes": ["With 2% less and more volume (steps of 0.02 in ln V), and the shape and atoms relaxed, the pressure changes by +3.35 and −3.10 GPa, which is a bulk modulus of 161 GPa. Each 1% of volume changes a by 0.39% and c by 0.21%.", "The r²SCAN gap changes by +25 meV when squeezed and by −25 meV when stretched, so dE/d ln V is −1.24 eV and dE/dP is 7.7 meV per GPa.", "The least direct gap changes by +29 meV when squeezed and by −29 meV when stretched, so its dE/d ln V is −1.44 eV and its dE/dP is 8.9 meV per GPa.", "The remaining notes are on the crystal's structure and ground state.", "The crystal's relaxation began in space group Cm with 5 atoms in the primitive cell, and ended within 0.03 Å of the higher symmetry of space group I4mm."]}, "run_times": {"this_property": ["r²SCAN relaxation in a fixed cell, 5 runs (5 atoms, 512 k-points): from 12 s (1 step) to 33 s (5 steps) on 4 vCPUs (AMD EPYC), summing to 90 s.", "r²SCAN single point with band energies, 3 runs (5 atoms, bands at 40 k-points): from 6 s (128 k-points) to 7 s (100 k-points) on 4 vCPUs (AMD EPYC), summing to 20 s.", "Together these used 7.3 vCPU-minutes."]}}